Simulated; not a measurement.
{"formula": "Cr2CoGe", "space_group": "F-43m", "property": "magnetic moments under pressure", "method": {"name": "r²SCAN, from cells of slightly less and more volume with the shape and atoms relaxed, at 0 K", "program": "dft", "known_error": "In our tests of r²SCAN on three strongly magnetic metals, the net moment's fall with pressure was within 12% of the measured one in two of them, but three times too small in YFe₂, and in 29 crystals whose d ln m/d ln V was 1 or more, another meta-GGA found no magnetic order in half, and typically differed by a factor of two in the rest."}, "notes": ["r²SCAN can give V, Cr or Mn moments that are too large, or that the real metal lacks, and may then make it far too soft. In one test, on ten metals in which a third or more of the atoms were of those elements and had at least 1 μB, three bulk moduli were 24 to 43% below the measured ones, and the rest within 18%.", "The remaining notes are on the crystal's structure and ground state.", "r²SCAN puts the magnetic metals Cr, Fe and Co too low in energy beside many of their compounds, so one that has been made can seem unstable, most of all where that element is among its competing phases.", "r²SCAN can give a metal moments that are too large, or that the real one lacks, and can choose the wrong order.", "r²SCAN's large moments on Cr made several metals' volumes over 5% too large in our tests."], "values": {"log_moment_slope_with_log_volume": 1.46, "hydrostatic_bulk_modulus_GPa": 130}, "structure": {"cell": {"a": 5.863}, "sites": [["Cr", "4a", 0, 0, 0], ["Cr", "4c", 0.25, 0.25, 0.25], ["Co", "4b", 0.5, 0.5, 0.5], ["Ge", "4d", 0.75, 0.75, 0.75]], "relaxed_in": "r²SCAN", "starting_structure": "a calculated one from the Open Quantum Materials Database"}, "ground_state": {"method": "r²SCAN", "program": "dft", "energy_above_hull_meV_per_atom": 92, "magnetic_order": "ferrimagnetic"}, "notes_on_the_results": {"notes": ["With 2% less and more volume (steps of 0.02 in ln V), and the shape and atoms relaxed, in the same magnetic order, the pressure changes by +2.73 and −2.47 GPa, which is a bulk modulus of 130 GPa.", "The integral of the spin density's size, which is 1.79 μB per atom, changes by −2.98% when squeezed and by +2.87% when stretched, so d ln m/d ln V is 1.46. The net moment changes by −0.006 and +0.007 μB per formula unit."]}, "run_times": {"this_property": ["r²SCAN relaxation in a fixed cell, 3 runs (4 atoms, 16×16×16 k-mesh, spin-polarised, 1 step): 9 to 10 s each on 16 vCPUs (Intel Xeon), summing to 29 s."]}}